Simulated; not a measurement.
{"film": "amorphous SiOₓ with x = 1.5", "guest": "Zr", "charge": "0", "method": "Plane-wave PAW DFT in our DFT code, at Γ, in fixed periodic cells with one added atom of the guest. Many starts were proposed by a learned potential, and r²SCAN found every structure here, with a cutoff of 330 eV, coarse grids and a held total spin. Energies are single points at those structures, with a free spin and the program's search for lower electronic states, in r²SCAN, r²SCAN+rVV10 and PBEsol at 570 eV, and in HSE06 and DD-PBE0 at 510 eV. (The cutoffs are smooth, and the program's warnings quote their upper ends, 10% higher.) Another method may prefer another site, spin or path than r²SCAN's. DD-PBE0 is PBE0 with 1/ε∞ of exact exchange, here 0.39. A full shell with a wide gap was tested for a magnetic state only in r²SCAN. There is no spin–orbit coupling, and no thermal or zero-point term. A cell's highest filled and lowest empty Kohn–Sham levels are given where they lie at the guest, shifted for its images, which can put them outside the gap.", "cells": "The film is modelled by 5 periodic cells, with no surface, which were chosen from 12 for a low energy and a wide gap. Each was built from chosen groups, with no dangling bond, by Wooten, Winer and Weaire's bond switching on our own rough springs, at a chosen 2.2 g/cm³, so its chemistry is assumed, and a deposited film has more defects. The learned potential PET-MAD-S 1.6 then relaxed each, with or without a brief anneal, and kept whichever of 60 or more local disturbances lowered it, and r²SCAN+rVV10 relaxed it to zero stress. This record uses 2 of them.", "check_against_measurements": "This film and charge haven't been checked. In the method's main check, which it missed, singly charged ions' barriers in SiO₂ and As₂Se₃ were about a quarter too low. Six looser comparisons were from 56% too low to 31% too high, and four disputed or doubtful measurements were missed by factors of 2 to 9.", "known_errors": "Cells' barriers scatter by a median 21% of their mean. A missed chain leaves a barrier too high, and a missed site too low. Searched twice as hard from another seed, 11 barriers under 2.8 eV moved by a mean of 7% (37% at worst). Higher ones are usually too high: 11 moved by a mean of 12% (39% at worst), mostly downwards. The RPA, at r²SCAN's structures, differed from 113 full shells' barriers by a mean of 4%, and VASP's r²SCAN from 14 barriers by 1%. In cells four times as large, 9 barriers at charge +1 moved by a mean of 1.4%, and 3 other saddles weren't found again. Real films have rarer and deeper traps, and other defects, than a few small cells do.", "film_alone": {"atoms_in_a_cell": {"Si": 44, "O": 66}, "density_g_per_cm3": 2.22, "r²SCAN_permittivity_at_Γ_as_a_median_of_three_cells": {"static": 4.45, "optical": 2.58}, "gap_at_Γ_eV": {"r²SCAN": 3.25, "r²SCAN+rVV10": 3.2, "PBEsol": 2.83, "HSE06": 4.02, "DD-PBE0": 5.84}}, "definitions": "A cell's barrier is the highest top on the lowest chain of hops found that takes the guest from its lowest site to a site at least 10 Å away, and counts from the lowest site. The search, in r²SCAN, pulled the guest from the low sites in many directions, ran elastic bands between some of them, converged the saddles that mattered, and relaxed to both sides of each. The other methods were run only at the first site and r²SCAN's one or two highest tops, so they can miss their own highest. It's that atom's own barrier, with no field and no other defect. The charge is the whole cell's, and the barrier has no correction for its images. The film's strain energy is that of its atoms as they stand, with the guest taken away, over the untouched film. Its lasting change compares the last site with the first, each emptied and relaxed. Two of the film's atoms count as bonded up to 0.33 Å over their covalent radii's sum, unless both are Si, Ge, B or P and they share two or more N, O or C neighbours. A bond is listed as broken or made only if their distance also changes by over 0.5 Å, and a metal's contacts with metals, Si or Ge aren't listed.", "this_charge's_mean_energy_over_the_stablest_at_mid-gap_eV": {"r²SCAN": 0.0, "HSE06": 0.0}, "mean_barrier_eV": {"r²SCAN": 3.42, "r²SCAN+rVV10": 3.42, "PBEsol": 3.17, "HSE06": 3.52, "DD-PBE0": 3.83}, "methods_spread_percent_of_r²SCAN's": 19, "methods_agree_on_the_cells'_order": true, "rates": {"about": "log₁₀ of the rate a second of such a move, from each method's mean barrier, with an assumed prefactor of 10¹³ a second, no field, and the film and the charge unchanged. An error of 0.2 eV is 1.5 powers of ten at 400 °C.", "100 °C": {"r²SCAN": -33.2, "r²SCAN+rVV10": -33.2, "PBEsol": -29.8, "HSE06": -34.5, "DD-PBE0": -38.7, "r²SCAN's_slowest_and_fastest_cells": [-33.9, -32.4]}, "400 °C": {"r²SCAN": -12.6, "r²SCAN+rVV10": -12.6, "PBEsol": -10.7, "HSE06": -13.4, "DD-PBE0": -15.7, "r²SCAN's_slowest_and_fastest_cells": [-13.0, -12.1]}}, "by_cell": {"cell 1": {"search": "8 paths that a learned potential proposed, 520 pulls (204 of them drawing together atoms of the film that had lost a bond) and 12 bands met 297 sites and 65 converged saddles, in 26,856 force calls, of which the last 7,999 gained little or nothing.", "barrier_eV": {"PBEsol": 3.19, "HSE06": 3.47, "DD-PBE0": 3.82}, "r²SCAN": {"lowest_site": {"film's_bonds_changed": {"broken": {"Si–O": 5}, "made": {"Si–O": 2}}, "neighbours_Å": "O 1.96, O 1.96, O 2.03, O 2.20, O 2.63, Si 2.82", "cell's_moment_μB": 0, "highest_filled_level": {"over_the_film's_valence_edge_eV": 0.69, "share_on_the_guest": 0.14}, "film's_strain_energy_eV": 13.79, "atoms_within_3.6_Å_of_the_guest_xyz": "O -0.61 1.84 -0.29; O -1.37 -1.14 0.81; O 1.29 -0.66 -1.41; O 1.52 -1.18 1.06; O -1.73 -0.32 -1.96; Si 0.87 1.25 2.37; Si 1.48 -0.92 2.79; Si 1.26 -0.62 -3.04; Si -1.75 -2.69 1.06; O 1.71 2.36 -1.86; Si -1.40 3.23 -0.38"}, "highest_top": {"distance_from_the_lowest_site_Å": 8.3, "film's_bonds_changed_since_then": {"broken": {"Si–O": 2}, "made": {"Si–O": 3}}, "neighbours_Å": "O 1.74, O 2.39, O 2.73, Si 2.82, Si 3.03", "cell's_moment_μB": 0, "highest_filled_level": {"over_the_film's_valence_edge_eV": 1.69, "share_on_the_guest": 0.33}, "lowest_empty_level": {"over_the_film's_valence_edge_eV": 3.04, "share_on_the_guest": 0.61}, "film's_strain_energy_eV": 9.01, "atoms_within_3.6_Å_of_the_guest_xyz": "O -0.39 -0.15 1.69; O -1.93 1.19 -0.75; O 2.73 0.14 0.13; Si -1.35 -1.87 -1.62; Si -1.50 0.55 -2.33; Si 0.80 1.39 -2.57; O -1.82 -2.84 -0.34; O 2.26 1.72 2.08; O -0.13 -2.55 -2.52; Si 3.13 1.62 0.73"}, "hops": [{"top_eV": 2.18, "neighbours_at_the_top_Å": "O 1.92, O 1.98, O 2.25, O 2.38, O 2.57, Si 2.81, O 2.87", "next_site_eV": 1.66, "neighbours_there_Å": "O 1.85, O 1.93, O 2.23, O 2.29, Si 2.74", "guest_moves_Å": 0.8, "film's_largest_move_Å": 1.9, "lesser_sites_passed": 1}, {"top_eV": 2.75, "neighbours_at_the_top_Å": "O 1.85, O 2.19, O 2.28, O 2.31, O 2.87, Si 3.07", "next_site_eV": 1.77, "neighbours_there_Å": "O 1.89, O 2.25, O 2.38, O 2.39, Si 2.56, Si 2.62, O 2.88", "guest_moves_Å": 1.5, "film's_largest_move_Å": 1.4, "lesser_sites_passed": 2}, {"top_eV": 3.09, "neighbours_at_the_top_Å": "O 1.77, O 2.29, O 2.31, O 2.45, O 2.48, Si 2.63", "next_site_eV": 1.91, "neighbours_there_Å": "O 1.88, O 2.33, O 2.35, O 2.36, O 2.54, O 2.55", "guest_moves_Å": 2.3, "film's_largest_move_Å": 3.5, "lesser_sites_passed": 2}, {"top_eV": 2.9, "neighbours_at_the_top_Å": "O 1.76, O 2.29, O 2.35, O 2.38, O 2.94", "next_site_eV": 1.87, "neighbours_there_Å": "O 1.91, O 2.15, O 2.24, O 2.32, O 2.45", "guest_moves_Å": 2.1, "film's_largest_move_Å": 2.4, "lesser_sites_passed": 2}, {"top_eV": 3.18, "neighbours_at_the_top_Å": "O 1.76, O 2.24, O 2.28, O 2.43, O 2.67", "next_site_eV": 2.78, "neighbours_there_Å": "O 1.74, O 2.25, O 2.62, O 2.96, O 2.97", "guest_moves_Å": 3.0, "film's_largest_move_Å": 3.5, "lesser_sites_passed": 2}, {"neighbours_at_the_top_Å": "O 1.74, O 2.39, O 2.73, Si 2.82, Si 3.03", "next_site_eV": 2.16, "neighbours_there_Å": "O 1.76, O 2.27, O 2.37, O 2.37, Si 2.66, O 2.71", "guest_moves_Å": 3.9, "film's_largest_move_Å": 2.3, "lesser_sites_passed": 3}], "film's_bonds_changed_at_the_end": {"broken": {"Si–O": 2}, "made": {"Si–O": 3}}, "lasting_change_in_the_film_eV": 1.33}}, "cell 2": {"search": "6 paths that a learned potential proposed, 328 pulls (118 of them drawing together atoms of the film that had lost a bond) and 18 bands met 270 sites and 44 converged saddles, in 22,482 force calls, of which the last 8,016 gained little or nothing.", "barrier_eV": {"r²SCAN": 3.47, "r²SCAN+rVV10": 3.47, "PBEsol": 3.15, "HSE06": 3.56, "DD-PBE0": 3.84}, "r²SCAN": {"lowest_site": {"film's_bonds_changed": {"broken": {"Si–O": 6}, "made": {"Si–Si": 1, "Si–O": 3}}, "neighbours_Å": "O 1.96, O 2.00, O 2.00, O 2.45, Si 2.75, O 2.80", "cell's_moment_μB": 0, "highest_filled_level": {"over_the_film's_valence_edge_eV": 0.27, "share_on_the_guest": 0.23}, "film's_strain_energy_eV": 12.94, "atoms_within_3.6_Å_of_the_guest_xyz": "O -0.30 1.55 -1.16; O -1.81 0.45 0.71; O 1.34 -1.22 -0.86; O 1.28 -0.47 2.03; Si -1.63 -2.05 -0.83; O 0.12 1.71 2.22; Si 0.37 0.41 3.18; Si -1.12 2.93 -0.90; Si -3.22 -0.31 0.72; Si 2.96 -0.47 1.74; Si 2.59 -2.20 -0.68; O -3.03 -1.79 0.07; O -1.95 -1.66 -2.41; O -1.02 -0.41 3.37"}, "highest_top": {"distance_from_the_lowest_site_Å": 3.8, "film's_bonds_changed_since_then": {"broken": {"Si–O": 2}, "made": {"Si–O": 2}}, "neighbours_Å": "O 1.77, O 1.99, O 2.37, Si 2.47, O 2.73, O 2.85", "cell's_moment_μB": 0, "highest_filled_level": {"over_the_film's_valence_edge_eV": 0.52, "share_on_the_guest": 0.21}, "film's_strain_energy_eV": 12.95, "atoms_within_3.6_Å_of_the_guest_xyz": "O 1.50 0.93 -0.13; O 0.56 -1.60 -1.04; O 0.14 0.31 2.34; Si 1.46 -0.77 1.84; O -2.62 0.40 -0.66; O -0.36 2.74 -0.71; O 1.10 1.19 -2.66; Si 2.10 -2.02 -1.30; Si -0.06 2.28 -2.26; O -1.46 1.57 -2.70; O -0.53 2.84 1.90; O 2.89 0.01 2.06; Si -0.29 1.75 3.08; O -2.98 0.64 1.87"}, "hops": [{"top_eV": 3.47, "neighbours_at_the_top_Å": "O 1.77, O 1.99, O 2.37, Si 2.47, O 2.73, O 2.85", "next_site_eV": 1.51, "neighbours_there_Å": "O 1.96, O 1.96, O 1.97, O 2.53, O 2.68, Si 2.72", "guest_moves_Å": 4.7, "film's_largest_move_Å": 6.0, "lesser_sites_passed": 5}, {"top_eV": 3.41, "neighbours_at_the_top_Å": "O 1.91, O 2.02, O 2.36, O 2.42, O 2.57, Si 2.63", "next_site_eV": 1.09, "neighbours_there_Å": "O 1.93, O 1.94, O 2.35, O 2.51, O 2.67", "guest_moves_Å": 2.7, "film's_largest_move_Å": 1.5, "lesser_sites_passed": 1}, {"top_eV": 2.22, "neighbours_at_the_top_Å": "O 1.98, O 2.12, O 2.15, O 2.32, O 2.41", "next_site_eV": 1.13, "neighbours_there_Å": "O 1.95, O 2.02, O 2.02, O 2.24, Si 2.68", "guest_moves_Å": 0.9, "film's_largest_move_Å": 1.6, "lesser_sites_passed": 1}, {"top_eV": 1.73, "neighbours_at_the_top_Å": "O 1.93, O 1.97, O 2.05, O 2.29, Si 2.70", "next_site_eV": 1.12, "neighbours_there_Å": "O 1.93, O 1.97, O 2.04, O 2.23, O 2.45", "guest_moves_Å": 1.4, "film's_largest_move_Å": 1.7, "lesser_sites_passed": 1}, {"top_eV": 2.68, "neighbours_at_the_top_Å": "O 1.91, O 1.93, O 1.96, O 2.23, O 2.39", "next_site_eV": 1.67, "neighbours_there_Å": "O 1.94, O 1.95, O 1.99, O 2.01, O 2.43", "guest_moves_Å": 2.0, "film's_largest_move_Å": 2.7, "lesser_sites_passed": 1}, {"top_eV": 3.41, "neighbours_at_the_top_Å": "O 1.84, O 1.85, O 2.30, O 2.37, O 2.92", "next_site_eV": 2.01, "neighbours_there_Å": "O 1.84, O 1.93, O 1.99, O 2.48", "guest_moves_Å": 2.5, "film's_largest_move_Å": 1.1, "lesser_sites_passed": 2}], "film's_bonds_changed_at_the_end": {"broken": {"Si–O": 5}, "made": {"Si–Si": 1, "Si–O": 5}}, "lasting_change_in_the_film_eV": 3.95}}}, "doubts": ["Some of these results are doubtful; see the notes after them."], "notes_on_the_results": {"doubts": ["In cell 1 the guest leaves the film damaged, so a lower way probably exists, which may be a collective one.", "In cell 2 the guest leaves the film damaged, so a lower way probably exists, which may be a collective one."]}, "run_times": ["further relaxations at one charge, in r²SCAN at the searches' cutoff, in our DFT code, 2 runs (111 atoms): 96 to 114 s each on one H100.", "a stretch of the search for hops, in r²SCAN at the searches' cutoff, in our DFT code, 4 runs (111 atoms): 293 to 2,225 s each on one H100.", "searches for saddles and their ends with a learned potential, and not DFT, 4 runs (111 atoms): 601 to 638 s each on one shared H100.", "saddles from proposed paths, in r²SCAN at the searches' cutoff, in our DFT code, 2 runs (111 atoms): 305 to 336 s each on one H100.", "bands that could complete a lower chain, in r²SCAN at the searches' cutoff, in our DFT code (111 atoms): 27 s on one H100.", "single points in r²SCAN, with the search for lower states, in our DFT code, 8 runs (110 to 111 atoms): 186 to 1,580 s each on 8 vCPUs (AMD EPYC 9755).", "single points in r²SCAN, then r²SCAN+rVV10, then PBEsol, with the search for lower states, in our DFT code, 6 runs (111 atoms): 245 to 612 s each on 8 vCPUs (AMD EPYC 9755).", "single points in HSE06, then DD-PBE0, with the search for lower states, in our DFT code, 6 runs (111 atoms): 30 to 43 s each on one H100.", "relaxations of the film with the guest taken out, in r²SCAN at the searches' cutoff, in our DFT code, 2 runs (110 atoms): 430 to 599 s each on 4 vCPUs (AMD EPYC 9755)."]}